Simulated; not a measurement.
{"formula": "LaNi", "space_group": "Cmcm", "property": "surface energy and work function", "of": {"face": "(0 1 0)", "termination": "La, with Ni at 0.66 Å beneath it as cut"}, "method": {"name": "r²SCAN on a slab", "program": "dft", "known_error": "In our r²SCAN tests, work functions were 0.2 eV too low on average and up to 0.7 (37 faces of 16 crystals), and five elements' mean surface energies within 21% of measurement; compounds' are untested."}, "notes": ["The slab has no spin, so any moment that Ni would take up at the face is left out.", "The surface stress is rough: in our test on one face of a metal, it went from 0.8 to 1.9 N/m with the mesh and the thickness.", "The cut breaks 24.3 La–La (3.87 Å) and 12.1 La–Ni (3.25 Å) bonds per nm², for the two new faces together.", "The slab is bare and stoichiometric. A learned potential (PET-OMat) chose its cut and starting positions, from which r²SCAN relaxed it. A reconstruction may have been missed, and no other thickness was tried."], "values": {"surface_energy_J_per_m2": 0.6, "work_function_eV": 2.32, "tensile_surface_stress_averaged_over_directions_N_per_m": 1.2, "outer_atoms_move_out_from_slab_middle_A": {"La": 0.06}}, "structure": {"cell": {"a": 3.82, "b": 11.038, "c": 4.315}, "sites": [["La", "4c", 0, 0.1327, 0.25], ["Ni", "4c", 0, 0.4273, 0.25]], "relaxed_in": "r²SCAN", "starting_structure": "a calculated one from the Materials Project", "slab": {"atoms": 12, "thickness_A": 16.6, "surface_cell": {"a": 3.82, "b": 4.31, "gamma": 90.0}}}, "ground_state": {"method": "r²SCAN", "program": "dft", "energy_above_hull_meV_per_atom": 0, "magnetic_order": "none"}, "run_times": {"this_property": ["The learned potential PET-OMat, first guess at the structure, which DFT may not use (4 atoms): 7 s on 4 vCPUs (AMD EPYC).", "The learned potential PET-OMat, screening and relaxations of candidate slabs, 3 runs (at most 112 atoms): from 31 s (1 face) to 1.7 min (12 faces) on 16 vCPUs, summing to 2.9 min.", "r²SCAN relaxation in a fixed cell (12 atoms, 90 k-points, cell with vacuum, 4 steps): 60 s on 4 vCPUs (Intel Xeon 6975P-C).", "r²SCAN relaxation in a fixed cell, 2 runs (16 atoms, cell with vacuum): 33 s (100 k-points, 5 steps) and 44 s (63 k-points, 7 steps) on 16 vCPUs (AMD EPYC).", "r²SCAN single point, 3 runs: from 45 s (4 atoms, 2,340 k-points) to 1.9 min (12 atoms, 195 k-points, cell with vacuum) on 4 vCPUs, summing to 3.8 min.", "r²SCAN single point, 3 runs: from 15 s (4 atoms, 3,600 k-points) to 42 s (16 atoms, 225 k-points, cell with vacuum) on 16 vCPUs (AMD EPYC), summing to 86 s.", "Together these used 1.8 vCPU-hours.", "These runs were for 3 cuts of its faces together."]}}